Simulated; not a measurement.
{"formula": "ZrSiAs", "space_group": "P4/nmm", "property": "orbital make-up of the electronic states", "method": {"name": "r²SCAN, with Löwdin's projections of the states", "program": "our DFT code", "known_error": "In our tests on 61 crystals, our DFT code and VASP agreed within 0.05 eV on a centre and 1 point on a share nine times in ten, but another choice of orbitals often changes a share by 10 to 60% of itself, and typically moves a centre by 0.1 eV, or by 0.3 for an early metal's d and 0.7 for a metal's p."}, "notes": ["Our DFT code projects the states on free atoms' orbitals, made orthogonal by Löwdin's method, and our own script averages over energy, so counts and shares are approximate.", "A shell's centre is the mean energy of the middle 80% of its filled states, over all its element's atoms, and its marks are the means around their 10% and 90% points. Its count includes its share of the bonds, so a formally empty shell has one too.", "Energies are from the Fermi level, and states are counted down to −17 eV. A shell may have gaps between its marks, so its centre is a mean and needn't be a level. Weight in a distant band can pull a mark far out, and the centre too.", "Densities of states are of both spins, and are converged to about 5%, except beside narrow peaks and in dips. Those at the Fermi level are averaged over about 0.1 eV, so beside a steep edge they take in its tail.", "The rest of the states lies in shells that aren't named, such as most elements' outer s, or in no orbital, as between the atoms. Most metals' empty p shells aren't projected on, so their neighbours' counts and shares take in part of that weight."], "caution": "The crystal's structure or ground state is in some doubt; see the notes after the results.", "values": {"filled_shells": {"Zr 4d": {"electrons_per_atom": 3.1, "centre_eV": -2.32, "lower_mark_eV": null, "upper_mark_eV": -0.6}, "Si 3p": {"electrons_per_atom": 2.8, "centre_eV": null, "lower_mark_eV": null, "upper_mark_eV": -0.9}, "As 4s": {"electrons_per_atom": 1.6, "centre_eV": -10.52, "lower_mark_eV": -11.8, "upper_mark_eV": -7.9}, "As 4p": {"electrons_per_atom": 3.5, "centre_eV": -2.55, "lower_mark_eV": -4.7, "upper_mark_eV": -0.9}}, "states_at_the_fermi_level_per_eV_per_atom": 0.3, "mean_states_per_eV_per_atom_in_ranges_from_the_fermi_level": {"−1.5 to 0 eV": 0.66, "−0.3 to 0 eV": 0.33, "0 to 0.3 eV": 0.29, "0 to 1.5 eV": 0.24}, "shares_at_the_fermi_level_percent": {"Zr 4d": 42, "As 4p": 30, "Si 3p": 20, "As 4s": 1, "the rest": 6}, "states_at_the_fermi_level_per_eV_per_atom_of_its_element": {"Zr 4d": 0.38, "Si 3p": 0.18, "As 4s": 0.01, "As 4p": 0.27}}, "structure": {"origin_choice": 2, "cell": {"a": 3.618, "c": 8.327}, "sites": [["Zr", "2c", 0.25, 0.25, 0.2648], ["Si", "2a", 0.75, 0.25, 0], ["As", "2c", 0.25, 0.25, 0.6168]], "relaxed_in": "r²SCAN", "starting_structure": "a calculated one from the Alexandria database"}, "ground_state": {"method": "r²SCAN", "program": "our DFT code", "energy_above_hull_meV_per_atom": 64, "magnetic_order": "none"}, "notes_on_the_results": {"notes": ["Part of Si 3p lies far down, among the s bands, which pull its lower mark down to −8.4 eV, and can pull its centre too, which comes out at −3.31 eV, so neither is given as a value.", "Part of Zr 4d lies far down, among the s bands, which pull its lower mark down to −7.6 eV, so that isn't given as a value.", "Within 1.5 eV of the Fermi level the density of states, per eV and atom and averaged over about 0.1 eV, is highest (1.28) at the lower end of that range. Within 1.5 eV of the Fermi level it is lowest (0.15) at +1.30 eV.", "The remaining notes are on the crystal's structure and ground state.", "Learned potentials relaxed some other structures of this formula and put them higher, and DFT didn't calculate them, so one may still be lower."]}, "run_times": {"this_property": ["Our DFT code, r²SCAN single point with density of states (6 atoms, 500 k-points, 2,592-point k-mesh for the density of states): 26 s on 4 vCPUs (Intel Xeon)."]}}